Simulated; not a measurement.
{"formula": "Rb2PdBrCl3", "space_group": "Amm2", "property": "relaxed structure and formation energy", "method": {"name": "r²SCAN+rVV10", "program": "dft"}, "notes": ["A learned potential took the relaxation's first steps, and DFT finished it. No distortion of lower symmetry was looked for, except any that an order of spins or orbitals brings, so the crystal may be unstable against one.", "The hull is built from a list of measured and predicted phases of these elements, in the same method. Most of those were relaxed by a learned potential and then loosely by DFT, which in a few left the potential's cell as it was.", "In our tests the cohesive energies of 22 transition metals missed by 0.4 eV per atom on average, and a compound carries its elements' errors in proportion.", "A label such as Cl1 counts that element's sites, in the structure's order.", "The formation energy is relative to bcc Rb, fcc Pd (ferromagnetic in r²SCAN+rVV10, unlike the real metal; the moments lower that metal by about 10 meV per Pd atom), solid Br₂ and Cl₂ molecules.", "Our list of phases has no other structure of this formula, so none was compared.", "In our tests on compounds of Rh, Ir, Pd, Pt or Au with oxygen or a halogen, the gap in r²SCAN+rVV10 was typically 30 to 50% narrower than HSE06's, which may itself be too wide."], "values": {"formation_energy_eV_per_atom": -1.584, "energy_above_hull_meV_per_atom": 1, "cohesive_energy_eV_per_atom": 3.23, "band_gap_eV": 1.67, "gap_is_direct": true, "least_direct_gap_eV": 1.67, "density_g_per_cm3": 3.4, "volume_Å3_per_atom": 32.33, "magnetic_order": "none", "dimensions_of_bonding": 3, "is_polar": true, "nearest_neighbours_Å": {"Pd–Cl": 2.32, "Pd–Br": 2.44, "Rb–Cl": 3.31}, "neighbours": {"Rb": "6 Cl (2 at 3.31 and 4 at 3.32 Å) and 2 Br at 3.48 Å [distorted RbCl₆Br₂ cube]", "Pd": "3 Cl (2 at 2.32 and 1 at 2.34 Å) and 1 Br at 2.44 Å [PdCl₃Br square]", "Br": "1 Pd at 2.44 Å and 4 Rb at 3.48 Å", "Cl1": "1 Pd at 2.34 Å and 4 Rb at 3.32 Å", "Cl2": "1 Pd at 2.32 Å and 4 Rb (2 at 3.31 and 2 at 3.32 Å)"}, "lowest_mixture_of_other_formulas": [{"formula": "Rb2PdCl4", "space_group": "P4/mmm", "share_of_atoms": 0.5, "formation_energy_eV_per_atom": -1.667, "structure_is_from": "the Materials Project"}, {"formula": "Rb2PdBr2Cl2", "space_group": "Cmmm", "share_of_atoms": 0.5, "formation_energy_eV_per_atom": -1.502, "structure_is_from": "OQMD"}], "energy_above_that_mixture_meV_per_atom": 1}, "structure": {"cell": {"a": 4.307, "b": 10.518, "c": 9.992}, "sites": [["Rb", "4d", 0, 0.2399, 0], ["Pd", "2b", 0.5, 0, 0.252], ["Br", "2b", 0.5, 0, 0.4965], ["Cl", "2b", 0.5, 0, 0.0181], ["Cl", "4e", 0.5, 0.2204, 0.2514]], "relaxed_in": "r²SCAN+rVV10", "before_relaxation": {"source": "a calculated one from the Open Quantum Materials Database", "space_group": "Amm2", "cell": {"a": 4.423, "b": 10.703, "c": 10.243}, "sites": [["Rb", "4d", 0, 0.2389, 0], ["Pd", "2b", 0.5, 0, 0.2507], ["Br", "2b", 0.5, 0, 0.4905], ["Cl", "2b", 0.5, 0, 0.0209], ["Cl", "4e", 0.5, 0.2186, 0.2506]]}}, "notes_on_the_results": {"notes": ["The relaxed crystal is itself among the listed phases, one from OQMD.", "No moments survive from a start with parallel spins.", "The band gap is direct, at the zone-boundary point k = (0, 1, 0). Here k is in the reciprocal axes of the conventional cell."], "on_the_method": {"known_error": "On compounds with a large volume per atom in our tests, it missed measured formation enthalpies by 0.06 eV per atom and volumes by 1.7% on average. Its competing phases and elements may have used any of our builds. Put on one zero, their energies agreed within 0.13 meV per atom in nine of ten, but about one magnetic run in fifty ended in another state."}}, "run_times": {"relaxation_and_ground_state": ["The learned potential PET-MAD, first guess at the structure, which DFT may not use (7 atoms): 15 s on 4 vCPUs (AMD EPYC).", "r²SCAN+rVV10 single point, 2 runs (7 atoms): 10 s (168 k-points) and 25 s (48 k-points, spin-polarised) on 4 vCPUs.", "r²SCAN+rVV10 relaxation (7 atoms, 48 k-points, 5 steps): 8 s on 4 vCPUs (AMD EPYC).", "r²SCAN+rVV10 single point with band energies, 2 runs (7 atoms, 48 k-points): 12 s (bands at 10 k-points) and 15 s (bands at 68 k-points) on 4 vCPUs (Intel Xeon).", "Together these used 5.7 vCPU-minutes."]}}